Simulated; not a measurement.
{"formula": "LiNO3", "space_group": "R-3c", "property": "large polarons", "method": {"name": "r²SCAN, by Fröhlich's model and Feynman's solution of it, from the band masses, the Born charges and the vibrations at Γ", "program": "dft", "known_error": "In our tests on six simple semiconductors and halides, the electrons' coupling lay within 20% of the value that follows from measurements in five (listed by Devreese, arXiv:cond-mat/0004497) and was half of it in CuCl (whose measured phonon we took from memory), and holes, edges of d or f bands and compounds of Pb, Bi or Po weren't tested."}, "notes": ["Masses are in electron masses, at the polar phonons' energy from each band edge, and α is the Fröhlich coupling. The model leaves out short-range forces, which can trap a carrier whatever its α.", "Here k is in the reciprocal vectors of the cell that is given.", "The remaining notes are on the crystal's structure and ground state.", "The gap in r²SCAN is typically 20 to 30% too narrow, by our tests."], "caution": "Some of these results are doubtful; see the notes after them.", "structure": {"cell": {"a": 4.676, "c": 14.959}, "sites": [["Li", "6b", 0, 0, 0], ["N", "6a", 0, 0, 0.25], ["O", "18e", 0.2675, 0, 0.25]], "relaxed_in": "r²SCAN", "starting_structure": "a calculated one from the Materials Project"}, "values": {"electron_frohlich_coupling": 7.65, "electron_polaron_binding_meV": null, "electron_polaron_mass_m_e": null, "hole_frohlich_coupling": 11.4, "hole_polaron_binding_meV": null, "hole_polaron_mass_m_e": null, "mean_longitudinal_polar_phonon_meV": 66}, "ground_state": {"method": "r²SCAN", "program": "dft", "energy_above_hull_meV_per_atom": 0, "magnetic_order": "none"}, "notes_on_the_results": {"notes": ["ε∞ is 2.56 and ε₀ is 6.79, and 1/ε∞ − 1/ε₀, as a mean over directions, is 0.246. The longitudinal polar modes that screen most lie between 50 and 184 meV. One mean stands for them only roughly.", "Electrons, at a point near k = (0, 0, 0.69): the conductivity mass is 3.8, and α uses ⟨√m⟩² = 4.1. Summed over the polar modes, α is 7.65, and with a mean phonon of 64 meV the length √(ħ/2mω) is 3.8 Å. The polaron is bound by 588 meV, and its mass is 120. By direction and band, the masses run from about 3.0 to 9.7 or more, so one mass stands for them only roughly. The polaron's binding and mass count as no value, since so strongly coupled a carrier may well trap itself and hop, which a large polaron's model doesn't describe.", "Holes, at a point near k = (0.24, 0.38, 1): the conductivity mass is 4.7, and α uses ⟨√m⟩² = 8.5. Summed over the polar modes, α is 11.38, and with a mean phonon of 63 meV the length √(ħ/2mω) is 2.7 Å. The polaron is bound by 1040 meV, and its mass is 8400. With the band's anisotropy, the coupling is taken to add to the polaron's mass as α = 17.98 would in a round band. By direction and band, the masses run from about 1.7 to 100 or more, so one mass stands for them only roughly. The polaron's binding and mass count as no value, since so strongly coupled a carrier may well trap itself and hop, which a large polaron's model doesn't describe."]}, "run_times": {"this_property": ["r²SCAN DFPT Γ-point phonons, permittivity and Born charges with their ground state (10 atoms, 108 k-points, further k-points of its own for the field's response): 13 s on 16 vCPUs (Intel Xeon).", "r²SCAN single point with band energies, 5 runs (10 atoms, 108 k-points): from 4 s (bands at 1 k-point) to 8 s (bands at 197 k-points) on 4 vCPUs, summing to 28 s.", "Together these used 5.3 vCPU-minutes."]}}